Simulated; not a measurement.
{"formula": "CeHfFe2H6", "space_group": "R-3m", "property": "Mössbauer parameters", "of": {"nucleus": "57Fe"}, "method": {"name": "r²SCAN", "program": "dft", "known_error": ""}, "notes": ["The parameters are for atoms at rest. Velocities are for the γ ray of 14.41 keV. The splitting has the sign of eQVzz, for the excited level's tabulated quadrupole moment Q of +160 mb (Stone, IAEA, INDC(NDS)-0833, 2021).", "The isomer shift is against α-iron, at room temperature, from the density at the nucleus by a straight line that is fitted to the measured shifts of 37 sites. A negative field opposes the moment. The field isn't given as a value for a crystal with a gap, or with O, S, F, Cl or Br, since in high-spin iron(III) salts the functional gives only about 55% of the measured one, and in high-spin iron(II) salts the orbital and dipolar parts, which are left out, can cancel most of it.", "Spin–orbit coupling is left out, which can move the gradients at and beside Ce and Hf. In our tests it moved some heavy elements' by next to nothing, and Bi's in Bi₂Se₃ by over half.", "The gradients are those of the magnetic state, whose order, uneven filling of the orbitals or slight distortion can give a site a gradient or an asymmetry that the structure's symmetry forbids.", "A range runs over a site's atoms, which the magnetic state makes differ.", "The remaining notes are on the crystal's structure and ground state.", "r²SCAN leaves the 4f electron of trivalent Ce at the Fermi level, which can make an insulator a metal. A partly filled 4f shell has several states in r²SCAN, and a calculation can end in one that is up to 0.1 eV per atom above the lowest.", "Beside the open 4f shell of trivalent Ce, Eu or Yb, the gap in r²SCAN usually opens at the 4f levels, and was 4 to 8 times too narrow in our tests on five oxides.", "r²SCAN can choose the wrong magnetic order, or give one to a crystal that really has none.", "r²SCAN puts the magnetic metals Cr, Fe and Co too low in energy beside many of their compounds, so this crystal's energy above the hull may be too high."], "caution": "The crystal's structure or ground state is in some doubt; see the notes after the results.", "values": {"sites": {"Fe": {"isomer_shift_mm_per_s": {"from": 0.0, "to": 0.04}, "quadrupole_splitting_mm_per_s": {"from": 0.12, "to": 0.97}, "Vzz_1e21_V_per_m2": {"from": 0.73, "to": 5.85}, "asymmetry": 0, "Vzz_axis": "along c", "contact_hyperfine_field_T": null, "spin_moment_in_atomic_sphere_μB": {"from": 0.36, "to": 1.35}}}}, "structure": {"cell": {"a": 4.456, "c": 16.417}, "sites": [["Ce", "3a", 0, 0, 0], ["Hf", "3b", 0, 0, 0.5], ["Fe", "6c", 0, 0, 0.2096], ["H", "18h", 0.1636, 0.8364, 0.4004]], "relaxed_in": "r²SCAN", "starting_structure": "a calculated one from the Alexandria database"}, "ground_state": {"method": "r²SCAN", "program": "dft", "energy_above_hull_meV_per_atom": 91, "magnetic_order": "ferrimagnetic"}, "notes_on_the_results": {"notes": ["At Fe the calculation gives a contact hyperfine field of +7.4 to +12.6 T.", "By Löwdin's projections, Fe's d orbitals hold 6.81 electrons, and dxy + dx²−y² − (dxz + dyz)/2 − dz² is +0.24, with z along the axis of Vzz. These counts move charge from anions to cations, so they compare only between sites with like neighbours, and to about 0.03 electron. A positive imbalance makes Vzz more positive, but uneven p orbitals, which aren't counted, often outweigh it.", "The remaining notes are on the crystal's structure and ground state.", "In its magnetic order, a distortion shifts atoms by up to 0.03 Å, which is averaged out in the structure that is given."]}, "run_times": {"this_property": ["r²SCAN single point with electric field gradients (10 atoms, 500 k-points, spin-polarised): 59 s on 4 vCPUs (AMD EPYC).", "r²SCAN single point (10 atoms, 500 k-points, spin-polarised): 63 s on 4 vCPUs (AMD EPYC).", "Together these used 8.1 vCPU-minutes."]}}